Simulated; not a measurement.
{"formula": "Ti2MnSi2", "space_group": "Immm", "property": "magnetic ground state among collinear orders", "method": {"name": "r²SCAN", "program": "dft", "known_error": "On metals of V to Ni other than oxides and halides in our tests, it told rightly whether a magnet has a net moment or is an antiferromagnet in 82 of 96, made strong magnets' net moments 14% too large on average, and gave moments to 13 of 22 that have no magnetic order. Its competing phases and elements may have used any of our builds. Put on one zero, their energies agreed within 0.13 meV per atom in nine of ten, but about one magnetic run in fifty ended in another state."}, "notes": ["The moments are spins alone, and a site's is that within a sphere whose radius is about 0.4 of its atom's shortest bond.", "Plain r²SCAN's moments in the antiferromagnetic metals that we tested were about right where the measured ones are large, but 1 to 2 μB too high where those are about 2 μB or less. Plain r²SCAN also gives moments, small or large, to many metals that have no magnetic order."], "caution": "Some of these results are doubtful; see the notes after them.", "values": {"magnetic_order": "antiferromagnetic", "kind_of_order_is_decided_in_this_method": true, "net_moment_μB_per_formula_unit": 0.0, "site_moments_μB": {"Ti": [0.16, -0.16], "Mn": [2.88, -2.88], "Si": [0.04, -0.04]}, "list_of_orders": [{"order": "the ground state's order (spins opposed in none of the Mn–Mn pairs at 3.63 Å and all at 4.94 Å)", "energy_meV_per_magnetic_atom": -143}, {"order": "spins opposed in none of the Mn–Mn pairs at 3.63 Å and 3/4 at 4.94 Å", "energy_meV_per_magnetic_atom": -113}, {"order": "spins opposed in none of the Mn–Mn pairs at 3.63 Å and half at 4.94 Å", "energy_meV_per_magnetic_atom": -91}, {"order": "spins opposed in half of the Mn–Mn pairs at 3.63 Å and 3/4 at 4.94 Å", "energy_meV_per_magnetic_atom": -85}, {"order": "spins opposed in all of the Mn–Mn pairs at 3.63 Å and half at 4.94 Å", "energy_meV_per_magnetic_atom": -44}, {"order": "parallel spins", "energy_meV_per_magnetic_atom": 0}]}, "structure": {"cell": {"a": 3.722, "b": 5.213, "c": 7.467}, "sites": [["Ti", "4i", 0, 0, 0.2968], ["Mn", "2b", 0, 0.5, 0.5], ["Si", "4g", 0, 0.277, 0]], "relaxed_in": "r²SCAN", "starting_structure": "a calculated one from the Alexandria database"}, "ground_state": {"method": "r²SCAN", "program": "dft", "energy_above_hull_meV_per_atom": 53}, "notes_on_the_results": {"notes": ["By their coarse meshes of k-points, the list's energies can be several meV off.", "Spins are parallel out to 3.72 Å, and opposed in all of the Mn–Mn pairs at 4.92 Å and in none at 5.21 Å. The spins form alternating (001) layers, 3.7 Å apart.", "This is the lowest state found from 13 collinear starts. The list's distances and energies, per Mn, are from rougher runs with fewer k-points, on the structure relaxed from parallel spins. With the two compared states relaxed and with the full k-points, this state lies 175 meV per Mn below parallel spins. The list leaves out further states, from −13.3 up."]}}